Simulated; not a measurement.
{"formula": "Gd2CoGa8", "space_group": "P4/mmm", "property": "magnetic moments under pressure", "method": {"name": "r²SCAN, from cells of slightly less and more volume with the shape and atoms relaxed, at 0 K", "program": "dft", "known_error": "In our tests of r²SCAN on three strongly magnetic metals, the net moment's fall with pressure was within 12% of the measured one in two of them, but three times too small in YFe₂, and in 29 crystals whose d ln m/d ln V was 1 or more, another meta-GGA found no magnetic order in half, and typically differed by a factor of two in the rest."}, "notes": ["The remaining notes are on the crystal's structure and ground state.", "r²SCAN puts the magnetic metals Cr, Fe and Co too low in energy beside many of their compounds, so one that has been made can seem unstable, most of all where that element is among its competing phases.", "r²SCAN can choose the wrong magnetic order in a metal."], "structure": {"cell": {"a": 4.219, "c": 11.08}, "sites": [["Gd", "2g", 0, 0, 0.3047], ["Co", "1a", 0, 0, 0], ["Ga", "2e", 0, 0.5, 0.5], ["Ga", "2h", 0.5, 0.5, 0.3024], ["Ga", "4i", 0, 0.5, 0.1147]], "relaxed_in": "r²SCAN", "starting_structure": "a calculated one from the Materials Project"}, "values": {"log_moment_slope_with_log_volume": 0.03, "hydrostatic_bulk_modulus_GPa": 84.2}, "ground_state": {"method": "r²SCAN", "program": "dft", "energy_above_hull_meV_per_atom": 23, "magnetic_order": "antiferromagnetic"}, "notes_on_the_results": {"notes": ["With 2% less and more volume (steps of 0.02 in ln V), and the shape and atoms relaxed, in the same magnetic order, the pressure changes by +1.76 and −1.61 GPa, which is a bulk modulus of 84.2 GPa. Each 1% of volume changes a by 0.33% and c by 0.33%.", "The integral of the spin density's size, which is 1.36 μB per atom, changes by −0.07% when squeezed and by +0.07% when stretched, so d ln m/d ln V is 0.03."]}, "run_times": {"this_property": ["r²SCAN relaxation in a fixed cell, 6 runs (22 atoms, 240 k-points, spin-polarised): from 64 s (2 steps) to 3.6 min (5 steps) on 16 vCPUs (AMD EPYC), summing to 10 min."]}}